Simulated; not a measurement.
{"formula": "Zr3Ni4Bi2Sb2", "space_group": "I-42m", "property": "band gap", "method": {"name": "HSE06, without phonons or spin–orbit coupling, but for the values that name the coupling", "program": "dft", "known_error": "In our tests on eight compounds of Cr, Fe, Co or Ni without moments, HSE06's gap was always wider than the measured one, by 0.5 to 2.3 eV, about as much as it lay above plain r²SCAN's."}, "notes": ["HSE06's band edges were sought on its k-mesh, at points where the ground state's bands lie at or near their edges, and where its own levels pointed to a narrower gap. So a place that symmetry doesn't fix is usually taken from those bands, and is only rough.", "The change that spin–orbit coupling makes to the gap is from HSE06 made self-consistent with it.", "Coordinates of k are in the reciprocal axes of the conventional cell."], "structure": {"cell": {"a": 6.155, "c": 12.026}, "sites": [["Zr", "2a", 0, 0, 0], ["Zr", "4d", 0, 0.5, 0.25], ["Ni", "8i", 0.2365, 0.2365, 0.1256], ["Bi", "4e", 0, 0, 0.2686], ["Sb", "4c", 0, 0.5, 0]], "relaxed_in": "r²SCAN", "starting_structure": "a calculated one from the Open Quantum Materials Database"}, "values": {"band_gap_eV": 0.84, "gap_type": "indirect", "valence_top_at": "Γ", "conduction_bottom_at": "zone-boundary point k = (0, 0, 1)", "least_direct_gap_eV": 1.29, "least_direct_gap_at": "near k = (0.34, 0, 1)", "band_gap_with_spin_orbit_eV": 0.73, "least_direct_gap_with_spin_orbit_eV": 1.12}, "ground_state": {"method": "r²SCAN", "program": "dft", "energy_above_hull_meV_per_atom": 20, "band_gap_eV": 0.71, "band_gap_with_spin_orbit_eV": 0.66, "magnetic_order": "none"}, "notes_on_the_results": {"notes": ["The coupling changes the ground state's gap by at most a third, and on average narrows its direct gaps by under a third of the least one, so the bands are taken not to be inverted by it.", "The remaining notes are on the crystal's structure and ground state.", "The crystal lies 20 meV per atom above another structure of this formula, one from OQMD in space group I-42m too but with its atoms arranged differently."]}, "run_times": {"this_property": ["HSE06 single point with band energies (11 atoms, 75 k-points, bands at 8 k-points): 44 s on 16 vCPUs (AMD EPYC).", "HSE06+SOC single point with band energies (11 atoms, 75 k-points, bands at 3 k-points): 3.5 min on 32 vCPUs (AMD EPYC).", "Together these used 2.1 vCPU-hours."]}}